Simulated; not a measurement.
{"formula": "NiGeIrO6", "space_group": "P-31c", "property": "Bader charges", "method": {"name": "r²SCAN+U (U = 2.4 eV on Ni), with Bader's analysis of the density", "program": "our DFT code", "known_error": "In our tests on over 100 crystals, our DFT code's and VASP's mean charges of an element differed by 0.01 e in the median, and by about 0.3 e at most, in perchlorates, where our DFT code's match a calculation with all the electrons."}, "notes": ["A Bader charge is not an oxidation state: in a salt it's usually smaller, and in an alloy it also counts how the atoms share the space.", "Our own script averages the atoms' charges, and gives any maximum of the density on a bond between two like atoms of a non-metal or metalloid to those atoms.", "The values leave out spin–orbit coupling.", "The remaining notes are on the crystal's structure and ground state.", "The magnetic orders were compared without spin–orbit coupling, which is strong on Ir, and can change which is lowest.", "r²SCAN+U can choose the wrong magnetic order, or give one to a crystal that really has none."], "caution": "The crystal's structure or ground state is in some doubt; see the notes after the results.", "structure": {"cell": {"a": 4.97, "c": 8.664}, "sites": [["Ni", "2b", 0, 0, 0], ["Ge", "2c", "1/3", "2/3", 0.25], ["Ir", "2d", "2/3", "1/3", 0.25], ["O", "12i", 0.0059, 0.3547, 0.1323]], "relaxed_in": "r²SCAN+U (U = 2.4 eV on Ni)", "starting_structure": "a calculated one from the Alexandria database"}, "values": {"mean_charges_e": {"Ni": 1.44, "Ge": 2.53, "Ir": 2.24, "O": -1.03}, "mean_basin_volumes_Å3": {"Ni": 9.1, "Ge": 6.0, "Ir": 10.6, "O": 11.2}}, "ground_state": {"method": "r²SCAN+U", "program": "our DFT code", "energy_above_hull_meV_per_atom": 89, "magnetic_order": "antiferromagnetic"}, "notes_on_the_results": {"notes": ["The remaining notes are on the crystal's structure and ground state.", "The ground state's band edges weren't searched for again with spin–orbit coupling, so its gap with that may be too wide.", "The crystal has moments on Ir, which has no U, and in our tests on such compounds the gap in r²SCAN+U was typically a third of HSE06's."]}, "run_times": {"this_property": ["Our DFT code, r²SCAN+U single point with Bader charges (36 atoms, 108 k-points, spin-polarised): 55 s on 16 vCPUs (AMD EPYC)."]}}